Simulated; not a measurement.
{"formula": "C14H10BrN3O3", "space_group": "P1", "property": "effective masses", "method": {"name": "r²SCAN+rVV10 without spin–orbit coupling or phonons, as the bare bands' conductivity masses, averaged over each edge's carriers at 300 K", "program": "The DFT code and BoltzTraP2 26.3.1"}, "notes": ["A carrier's mass is the harmonic mean over directions.", "The distance to the next band is the least at one k-point, among the states within 0.1 eV of the edge.", "Values are capped at 50 mₑ. A heavier mass is only rough, and the interpolation's noise can make it far too light.", "Coordinates of k are in the reciprocal axes of the conventional cell.", "The remaining notes are on the crystal's structure and ground state.", "In a crystal of molecules, the gap in r²SCAN+rVV10 was typically 35 to 45% narrower than by G₀W₀ in our tests."], "values": {"electron_mass_mₑ": 10, "electron_masses_by_direction_mₑ": {"at 2° from a": 6.3, "normal to the ac plane": 8.4, "at 5° from the normal to the ab plane": "over 50"}, "electron_density_of_states_mass_mₑ": 9.6, "effective_density_of_conduction_states_at_300_K_per_cm3": 7.4e+20, "conduction_bottom_at": "zone-boundary point k = (−0.5, 0.5, 0.5)", "distance_to_the_next_conduction_band_eV": 0.81, "hole_mass_mₑ": 4.6, "hole_masses_by_direction_mₑ": {"at 9° from the normal to the ac plane": 2.1, "at 8° from a": 7.4, "at 9° from c": 18}, "hole_density_of_states_mass_mₑ": 5.3, "effective_density_of_valence_states_at_300_K_per_cm3": 3.1e+20, "valence_top_at": "Γ", "distance_to_the_next_valence_band_eV": 0.16}, "structure": {"cell": {"a": 4.822, "b": 6.566, "c": 10.397, "alpha": 94.95, "beta": 95.1, "gamma": 95.14}, "sites": [["C", "1a", 0, 0, 0], ["C", "1a", 0.0092, 0.2731, 0.1806], ["C", "1a", 0.0158, 0.2292, 0.6005], ["C", "1a", 0.0668, 0.9699, 0.4278], ["C", "1a", 0.1483, 0.1617, 0.4932], ["C", "1a", 0.5507, 0.7734, 0.0897], ["C", "1a", 0.6537, 0.9638, 0.1523], ["C", "1a", 0.6734, 0.701, 0.9812], ["C", "1a", 0.7262, 0.909, 0.5766], ["C", "1a", 0.7583, 0.6468, 0.3855], ["C", "1a", 0.8058, 0.1012, 0.6426], ["C", "1a", 0.8513, 0.8379, 0.4664], ["C", "1a", 0.8791, 0.078, 0.1087], ["C", "1a", 0.8962, 0.8118, 0.9346], ["H", "1a", 0.0781, 0.3801, 0.6506], ["H", "1a", 0.1614, 0.9191, 0.3414], ["H", "1a", 0.1773, 0.0878, 0.9675], ["H", "1a", 0.3123, 0.2617, 0.4596], ["H", "1a", 0.3805, 0.6817, 0.125], ["H", "1a", 0.5366, 0.591, 0.3743], ["H", "1a", 0.5612, 0.0211, 0.2378], ["H", "1a", 0.6211, 0.3507, 0.2286], ["H", "1a", 0.7032, 0.1467, 0.7272], ["H", "1a", 0.9909, 0.7519, 0.8503], ["O", "1a", 0.2609, 0.3272, 0.1827], ["O", "1a", 0.3764, 0.8586, 0.7121], ["O", "1a", 0.4741, 0.5968, 0.5894], ["N", "1a", 0.5103, 0.7798, 0.6294], ["N", "1a", 0.8338, 0.385, 0.246], ["N", "1a", 0.9394, 0.5544, 0.3251], ["Br", "1a", 0.5299, 0.4428, 0.8939]], "relaxed_in": "r²SCAN+rVV10", "starting_structure": "a measured one from the Crystallography Open Database"}, "ground_state": {"method": "r²SCAN+rVV10", "program": "dft", "energy_above_hull_meV_per_atom": 401, "magnetic_order": "none"}, "notes_on_the_results": {"notes": ["Electrons, whose edge lies at the zone-boundary point k = (−0.5, 0.5, 0.5): 6.28 mₑ at 2° from a, 8.39 normal to the ac plane and 60 at 5° from the normal to the ab plane, with a harmonic mean of 10.2. Their density-of-states mass, with all bands and valleys, is 9.58 mₑ. At the edge's own wavevector, the next band lies 1.21 eV higher. Among the states within 0.1 eV of the edge, that vertical distance falls to about 0.81 eV.", "The remaining notes are on the crystal's structure and ground state.", "Its volume ends 7% smaller than in the measured structure from which it began. The calculation leaves out thermal and zero-point expansion."], "on_the_method": {"known_error": "We have no test on crystals of molecules or on bands as narrow as its electrons' and holes', whose masses depend strongly on the functional, and whose real carriers often hop as small polarons."}}, "run_times": {"this_property": ["r²SCAN+rVV10 single point with band energies, 5 runs (31 atoms, 30 k-points): from 16 s (bands at 172 k-points) to 35 s (bands at 320 k-points) on 16 vCPUs (AMD EPYC), summing to 2.2 min.", "BoltzTraP2, band interpolation and Boltzmann transport (31 atoms, 3 bands, 529 irreducible k-points): 8 s on 4 vCPUs (AMD EPYC).", "Together these used 35 vCPU-minutes."]}}